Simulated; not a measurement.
{"formula": "Ca2MgCr2O8·2H2O", "space_group": "P-1", "property": "Bader charges", "method": {"name": "r²SCAN+U (U = 1 eV on Cr), with Bader's analysis of the density", "program": "our DFT code", "known_error": "In our tests on over 100 crystals, our DFT code's and VASP's mean charges of an element differed by 0.01 e in the median, and by about 0.3 e at most, in perchlorates, where our DFT code's match a calculation with all the electrons."}, "notes": ["Sites are numbered by element in the order of the structure's list, and are given only where an element's atoms differ by 0.05 e or more.", "A Bader charge is not an oxidation state: in a salt it's usually smaller, and in an alloy it also counts how the atoms share the space.", "Our own script averages the atoms' charges, and gives any maximum of the density on a bond between two like atoms of a non-metal or metalloid to those atoms.", "The remaining notes are on the crystal's structure and ground state.", "r²SCAN+U can choose the wrong magnetic order, or give one to a crystal that really has none."], "caution": "The crystal's structure or ground state is in some doubt; see the notes after the results.", "values": {"mean_charges_e": {"Ca": 1.65, "Mg": 1.77, "Cr": 2.1, "O": -1.18, "H": 0.65}, "charges_of_unlike_sites_e": {"O1": -1.22, "O2": -1.35, "O3": -1.12, "O4": -1.05, "O5": -1.19}, "mean_basin_volumes_Å3": {"Ca": 12.0, "Mg": 4.7, "Cr": 7.6, "O": 14.8, "H": 1.3}}, "structure": {"cell": {"a": 5.551, "b": 5.867, "c": 6.96, "alpha": 107.97, "beta": 96.84, "gamma": 109.28}, "sites": [["Ca", "2i", 0.3444, 0.6989, 0.2272], ["Mg", "1a", 0, 0, 0], ["Cr", "2i", 0.3323, 0.6635, 0.7537], ["O", "2i", 0.0747, 0.6619, 0.8717], ["O", "2i", 0.0773, 0.9548, 0.2752], ["O", "2i", 0.2879, 0.3518, 0.6162], ["O", "2i", 0.355, 0.8446, 0.6091], ["O", "2i", 0.3983, 0.2446, 0.0489], ["H", "2i", 0.0752, 0.1578, 0.6884], ["H", "2i", 0.1625, 0.1191, 0.4006]], "relaxed_in": "r²SCAN+U (U = 1 eV on Cr)", "starting_structure": "a calculated one from the Open Quantum Materials Database"}, "ground_state": {"method": "r²SCAN+U", "program": "our DFT code", "energy_above_hull_meV_per_atom": 47, "magnetic_order": "ferromagnetic", "kind_of_order_is_decided_in_this_method": false}, "notes_on_the_results": {"notes": ["The remaining notes are on the crystal's structure and ground state.", "The magnetic order is undecided, since the lowest states are too close to rank with confidence.", "The gap depends on the order: in r²SCAN+U and on the same k-points, another state, with opposed spins and no net moment, has a gap that is 0.13 eV wider.", "In our tests on oxides of tetravalent or pentavalent Cr, so narrow a gap in r²SCAN with a U was typically a quarter of HSE06's. So it may be several times too narrow, though the only one that we could set against measurement was too wide."]}, "run_times": {"this_property": ["Our DFT code, r²SCAN+U single point with Bader charges (19 atoms, 240 k-points, spin-polarised): 85 s on 16 vCPUs (Intel Xeon)."]}}